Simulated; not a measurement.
{"step": "NHN* → NH* + N*", "face": "W(110)", "about": "Part of a network of reactions for the thermal atomic layer deposition of W on itself. The slab was cut from the crystal at rev-vdW-DF2's lattice (a = 3.172 Å), and is 6.7 Å thick, with its lowest 50% of atoms held. In rev-vdW-DF2's tests of this slab with Cl, CO and an adatom, a finer k-mesh than the energies' moved an energy of adsorption by up to 0.04 eV (2.1%), a wider cell (where the site was the same) by 0.010 eV (0.5%), and more held layers by 0.02 eV (0.8%), where the percentages are of those energies' mean size.", "method": "Plane-wave PAW DFT in our DFT code. rev-vdW-DF2 made the structures and vibrations, from starts that learned potentials proposed, and r²SCAN+rVV10, optB88-vdW and RPBE are single points on those structures. optB88-vdW is close kin to rev-vdW-DF2, so their agreement shows little, and RPBE has no dispersion, so it binds large fragments too weakly. A star marks what is adsorbed. Each fragment is alone in its cell on a clean face, where a film that grows is crowded and rough. Energies are electronic, with no zero-point energy unless they say so. The slab is W64, with its lowest 32 atoms held, in a cell of 1.14 nm² by 22.5 Å, with a dipole correction. Its k-mesh is 3×3 for structures and 3×3 for energies, which are extrapolated from a Gaussian smearing of 0.2 eV. Each energy had a search for lower electronic states. rev-vdW-DF2's also tested for a magnet, and the other methods have spin only where it found one. Wavenumbers are with the slab held still, so by the reduced mass the stretch of a bond to one of its atoms is too low, by up to about half where that atom is much the lighter. Reactants and products are each at their lowest found, and apart, from runs that aren't among those timed here. Atoms count as bonded within 1.22 times the sum of their covalent radii plus 0.1 Å, and hollows of different stacking aren't told apart.", "search": "The learned potential PET-MAD began 18 scans and 40 guesses with the bonds half made, and refined the lowest, which it also tried at 24 other places. Another learned potential climbed from 32 copies of the lowest tops. DFT tried 1 of the lowest paths, and a lower one may exist. Moves between sites and conformers are taken to be faster than the step. One calculator jumped between all these structures, which is the likely cause of any warning on its trajectory's energy.", "known_errors": ["Against 15 barriers of small molecules on Ru, Rh, Ir and NiAl, derived from measurements (three are those of functionals that match molecular beams, one of them RPBE), the mean absolute error was 0.41 eV (46% of the mean size) in rev-vdW-DF2, 0.50 (55%) in r²SCAN+rVV10, 0.35 (39%) in optB88-vdW and 0.16 (18%) in RPBE. On average rev-vdW-DF2 put the 7 from the gas 0.56 eV (77%) too low, the 5 splittings on the surface 0.29 eV (31%) too low and the 3 recombinations 0.28 eV (22%) too high. In rev-vdW-DF2, 29 differences between them of over 0.2 eV (0.87 on average) were 58% off, and 86% had the right sign. So rev-vdW-DF2 missed our pass mark (0.2 eV and 25%, with differences under 50% off and 85% right in sign). RPBE met it. Trends between faces are barely tested. No measured case had a halogen, a precursor or a large ligand, or was on Mo or a silicide.", "A random 162 steps were searched again on PET-MAD alone, about three times as hard and from another seed. In rev-vdW-DF2 its top was over 0.1 eV lower (about 14% of a typical barrier) in 24, and that much higher in 11. Only 10 of the lower ones were converged saddles that lead to the products, and those were at most 0.5 eV lower.", "As a test of the program alone, VASP made r²SCAN+rVV10 single points on the same structures for 1099 steps of smaller fragments without spin. Its barriers differed from our DFT code's by a mean 0.004 eV (0.6% of their mean size), and by at most 0.03."], "outcome": "The top is a saddle that was converged on DFT's forces, with a negative curvature along its mode. DFT relaxations from its two sides gave the structures before and after it. Those could stop at 0.05 eV/Å, so either may be a shelf and no true minimum.", "top_above_the_reactants_eV": {"rev-vdW-DF2": 0.18, "r²SCAN+rVV10": 0.2, "optB88-vdW": 0.15, "RPBE": 0.18, "range": "0.05 eV, 28% of their mean size (0.05 eV without RPBE)"}, "reaction_energy_eV": {"rev-vdW-DF2": -2.31, "r²SCAN+rVV10": -2.51, "optB88-vdW": -2.33, "RPBE": -2.28, "range": "0.23 eV, 10% of their mean size (0.20 eV without RPBE)", "signs": "agree"}, "rates": {"about": "By transition-state theory, at kT/h over the highest in free energy of the top and the two sides, with no tunnelling, diffusion or count of equivalent paths. Where two fragments meet, a constant is per site, and is to be multiplied by both coverages. The adsorbate's atoms vibrate harmonically on a rigid slab, with imaginary modes and those under 50 cm⁻¹ raised to that, which understates the entropy of what is loosely bound.", "°C": [200, 300, 400], "forward": {"rev-vdW-DF2_zero_point_change_to_the_top_eV": -0.05, "rev-vdW-DF2_prefactor_over_the_top_at_300_°C_per_s": "1.1e+13", "log10_rate_constant_per_s": {"rev-vdW-DF2": [11.7, 12.0, 12.2], "r²SCAN+rVV10": [11.5, 11.8, 12.0], "optB88-vdW": [11.9, 12.2, 12.4], "RPBE": [11.7, 12.0, 12.2], "range": [0.4, 0.4, 0.4], "range_without_RPBE": [0.4, 0.4, 0.4]}}, "backward": {"rev-vdW-DF2_zero_point_change_to_the_top_eV": -0.02, "rev-vdW-DF2_prefactor_over_the_top_at_300_°C_per_s": "9.1e+12", "log10_rate_constant_per_s": {"rev-vdW-DF2": [-13.4, -8.7, -5.5], "r²SCAN+rVV10": [-15.7, -10.7, -7.2], "optB88-vdW": [-13.4, -8.8, -5.5], "RPBE": [-13.1, -8.5, -5.3], "range": [2.6, 2.2, 1.9], "range_without_RPBE": [2.3, 2.0, 1.7]}}}, "in_rev-vdW-DF2": {"apart": {"NHN*": "N to 3 W; N to 2 W", "NH*": "N to 3 W", "N*": "N to 3 W"}, "along_the_path": {"before": {"eV_against_the_top_on_the_structures_mesh": -0.18, "parting_N1–N2_Å": 1.46, "bonded": "N to 3 W; N to 2 W"}, "top": {"eV_against_the_top_on_the_structures_mesh": 0.0, "parting_N1–N2_Å": 1.77, "bonded": "N to 3 W; N to 2 W"}, "after": {"eV_against_the_top_on_the_structures_mesh": -2.4, "parting_N1–N2_Å": 2.94, "bonded": "N to 3 W (×2)"}}, "at_the_top": {"bonds_to_the_slab_Å": {"N1–W(s)": [2.0, 2.05, 2.42], "N2–W(s)": [2.03, 2.12]}, "own_bonds_Å": {"N1–N2": 1.77, "N2–H3": 1.02}, "bader_charge_e": -1.55, "bader_charges_e": {"N1": -0.99, "N2": -0.98, "H3": 0.42}, "work_function_eV": {"clean": 5.02, "with_it": 4.77}, "d_band_centre_of_the_bonded_atoms_when_clean_eV": 0.0, "largest_move_of_a_slab_atom_Å": 0.09, "wavenumbers_cm-1": "523i 159 367 414 518 571 682 913 3398", "structure_Å": "N1 0.00 0.00 1.33; N2 0.74 -1.60 1.53; H3 0.72 -1.69 2.55; W(s) -0.60 -1.97 0.05; W(s) -1.49 0.64 0.08; W(s) 1.34 0.72 0.03; W(s) 2.24 -1.94 0.08"}}, "run_times": ["a search for a fragment's poses with the learned potential PET-MAD (67 atoms): 94 s on 16 vCPUs (AMD EPYC).", "a search for a step's saddles with the learned potential PET-MAD (67 atoms): 410 s on 16 vCPUs (AMD EPYC).", "rev-vdW-DF2 search for a saddle and its ends in our DFT code, with the learned potential PET-MAD choosing the steps (67 atoms): 670 s on 16 vCPUs (AMD EPYC).", "rev-vdW-DF2 relaxation of a slab in our DFT code (64 atoms): 78 s on 16 vCPUs (Intel Xeon).", "rev-vdW-DF2 single point on a slab in our DFT code, with a search for lower electronic states, 3 runs (64 to 67 atoms): 35 to 995 s each on 16 vCPUs (AMD EPYC, Intel Xeon).", "r²SCAN+rVV10 single point on a slab in our DFT code, with a search for lower electronic states, 2 runs (64 to 67 atoms): 196 to 235 s each on 16 vCPUs (Intel Xeon).", "optB88-vdW single point on a slab in our DFT code, with a search for lower electronic states, 2 runs (64 to 67 atoms): 65 to 75 s each on 16 vCPUs (AMD EPYC, Intel Xeon).", "RPBE single point on a slab in our DFT code, with a search for lower electronic states, 2 runs (64 to 67 atoms): 36 to 179 s each on 16 vCPUs (AMD EPYC, Intel Xeon).", "searches for saddles and their ends with a learned potential, and not DFT (67 atoms): 12 s on one shared H100.", "rev-vdW-DF2 force constants of an adsorbate by finite differences in our DFT code (67 atoms): 560 s on 16 vCPUs (AMD EPYC)."]}